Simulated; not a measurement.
{"material": "amorphous Ta₆₁Si₃₄Hf₅ oxide", "family": "amorphous high-κ oxides", "design": {"base": "Ta", "second": "Hf", "second_percent": 5, "third": "Si", "third_percent": 34, "fourth": null, "fourth_percent": 0, "nitrogen": 0}, "nominal_atomic_percent": {"Hf": 1.51, "O": 69.74, "Si": 10.29, "Ta": 18.46}, "method": "One cell of this glass, which learned potentials quenched from the melt and DFT then relaxed. One cell's values scatter about the glass's. Springs kept the hot anions from pairing. So fast a quench leaves more disorder than a real glass has, and the composition may really crystallise or unmix. VASP then calculated the cells in r²SCAN+rVV10 at one k-point, without spin. A cell counts as relaxed if no force is over 0.15 eV/Å. A learned potential proposes how the ions follow a strain or a field, and directions in which it slides are pinned. That can leave one cell's modulus a fifth too high. The moduli are Voigt's averages, an upper bound. Neighbours are counted within 1.32 times the cation's usual distance to its three nearest anions, and their means are over the cations. The mean bond length averages each kind of bond's median. The formation energy is from the elements' crystals and molecules, whose runs had their own cutoff and k-meshes, with no correction. The electrons' responses are plain r²SCAN's. The spectrum is of independent electrons on a finer mesh, with the empty bands raised by HSE06's shift. Tauc's line is fitted where α is 30,000 to 200,000 per cm, and no gap is given where it ends well below the cells' lowest transitions. The index is at 633 nm, from ε∞ in a finite field, with that spectrum's dispersion.", "check_against_measurements": {"summary": "Against measurements on dense films and bulk glasses of oxides and oxynitrides, this method's mean error, and its root-mean-square error in a change, were: density 1% low and 5% (45 cases); Young's modulus 18% low and 21% (29 cases); index 1% high and 3% (34 cases); dielectric constant κ 3% low and 37% (76 cases); Tauc gap 13% low and 23% (31 cases, and 1 with no value). Over amorphous materials of all sorts, they were 1% high and 2% for 50 bond lengths, and 1% high and 13% for 53 coordination numbers. No formation energy or thermal conductivity was compared.", "properties": {"density": {"bar": "met", "least_change_taken_as_resolved": "12%"}, "Young's modulus": {"bar": "missed, with an error in a change of 21% (23% among films), against a bar of 11% and 64% for predicting no change", "least_change_taken_as_resolved": "26%"}, "refractive index": {"bar": "missed, with an error in a change of 4.1% among films, against a bar of 3.5% and 19% for predicting no change", "least_change_taken_as_resolved": "7%"}, "dielectric constant κ": {"bar": "missed, with an error in a change of 37% (45% among films), against a bar of 15% and 90% for predicting no change", "least_change_taken_as_resolved": "57%"}, "Tauc gap": {"bar": "missed, with an error in a change of 23%, against a bar of 9% and 39% for predicting no change", "least_change_taken_as_resolved": "26%"}, "mean bond length": {"bar": "missed, with an error in a change of 2.7% among films, against a bar of 2% and 22% for predicting no change", "least_change_taken_as_resolved": "4%"}, "mean coordination number": {"bar": "missed, with an error in a change of 13% (15% among films), against a bar of 10% and 69% for predicting no change", "least_change_taken_as_resolved": "17%"}}}, "atoms_in_the_cell": {"Hf": 1, "O": 67, "Si": 10, "Ta": 18}, "density_g_per_cm3": 5.985, "mean_coordination": 5.103, "mean_bond_length_angstrom": 1.86, "formation_energy_ev_per_atom": -3.01, "static_dielectric_constant": 11.124, "refractive_index": 1.903, "tauc_gap_ev": 4.82, "electronic_dielectric_constant": 3.503, "hse06_gap_between_levels_at_gamma_ev": 4.409, "failures": ["It gave no elastic constants. They came out unstable, which this method's noise can cause."], "structure_from_the_learned_potential": {"cubic_cell_side_angstrom": 11.026, "positions_angstrom": {"Hf": [[2.762, 7.322, 10.83]], "O": [[5.233, 10.078, 4.3], [10.448, 9.862, 3.657], [1.255, 1.013, 2.878], [8.923, 6.02, 5.794], [5.256, 1.359, 10.918], [7.011, 9.568, 6.617], [7.574, 4.976, 3.707], [3.302, 0.113, 8.161], [9.992, 8.05, 8.712], [6.305, 6.483, 7.433], [9.564, 5.732, 0.339], [6.289, 2.938, 4.624], [8.899, 2.494, 3.604], [3.886, 1.745, 3.862], [4.41, 8.639, 6.961], [3.12, 5.605, 0.665], [7.486, 8.066, 9.625], [6.866, 7.434, 4.954], [1.354, 0.572, 5.365], [2.119, 4.241, 8.677], [7.285, 4.153, 6.731], [8.166, 5.297, 9.118], [8.327, 3.435, 1.106], [1.81, 3.232, 5.835], [1.452, 0.219, 0.371], [2.124, 9.478, 3.924], [0.835, 1.806, 7.943], [4.847, 0.903, 6.217], [10.105, 10.476, 6.317], [1.677, 9.027, 6.649], [0.234, 5.55, 4.529], [5.123, 5.449, 4.953], [8.573, 10.189, 8.631], [9.273, 3.415, 9.973], [5.061, 6.002, 2.342], [0.802, 7.205, 0.014], [9.484, 0.422, 1.577], [2.139, 7.402, 8.642], [7.744, 9.276, 2.51], [7.515, 0.566, 5.274], [10.143, 7.687, 2.032], [1.191, 9.817, 8.907], [7.796, 1.03, 10.602], [10.755, 7.946, 5.771], [5.897, 0.622, 8.571], [4.117, 10.848, 2.009], [5.417, 3.474, 1.712], [6.333, 1.327, 2.686], [0.609, 5.535, 1.976], [6.899, 5.296, 0.049], [0.169, 2.467, 0.904], [1.504, 3.548, 3.357], [10.062, 3.806, 7.292], [10.388, 0.906, 9.904], [4.09, 2.605, 8.034], [2.883, 2.262, 1.367], [6.772, 2.958, 9.215], [2.73, 5.812, 3.692], [8.502, 1.646, 7.57], [9.363, 9.258, 0.005], [2.423, 1.993, 9.916], [3.234, 8.266, 1.549], [4.932, 6.543, 10.167], [0.338, 6.016, 7.088], [3.741, 8.94, 9.881], [4.369, 7.786, 4.128], [4.329, 3.86, 10.279]], "Si": [[10.466, 6.318, 5.671], [4.307, 6.166, 3.761], [4.556, 1.093, 7.766], [3.257, 3.219, 9.297], [1.41, 1.535, 1.347], [1.285, 5.142, 3.359], [8.878, 8.93, 9.572], [10.767, 6.56, 1.071], [6.477, 1.496, 9.839], [8.477, 4.65, 10.848]], "Ta": [[9.445, 1.776, 0.339], [7.464, 3.214, 2.97], [9.375, 9.48, 1.967], [3.682, 9.299, 2.989], [0.534, 7.841, 7.725], [8.416, 10.928, 6.895], [4.646, 1.646, 1.618], [7.029, 5.553, 5.426], [0.538, 9.899, 5.086], [5.879, 1.152, 4.624], [8.325, 3.463, 8.111], [4.925, 5.075, 0.645], [6.615, 6.488, 9.226], [3.111, 9.226, 8.207], [5.74, 8.735, 5.587], [0.882, 3.539, 7.396], [1.142, 0.587, 9.524], [2.081, 2.001, 4.285]]}}, "structure_relaxed_by_dft": {"cubic_cell_side_angstrom": 10.993, "positions_angstrom": {"Hf": [[2.766, 7.297, 10.793]], "O": [[5.253, 10.029, 4.309], [10.398, 9.85, 3.669], [1.273, 0.982, 2.853], [8.891, 5.981, 5.801], [5.233, 1.344, 10.874], [7.069, 9.483, 6.557], [7.574, 4.949, 3.66], [3.237, 0.142, 8.16], [9.944, 8.028, 8.717], [6.278, 6.515, 7.362], [9.531, 5.749, 0.331], [6.308, 2.924, 4.624], [8.922, 2.461, 3.585], [3.907, 1.749, 3.816], [4.436, 8.658, 6.97], [3.096, 5.581, 0.675], [7.425, 8.04, 9.603], [6.868, 7.362, 4.874], [1.349, 0.588, 5.362], [2.127, 4.282, 8.651], [7.225, 4.146, 6.74], [8.138, 5.3, 9.083], [8.308, 3.426, 1.09], [1.826, 3.233, 5.803], [1.455, 0.208, 0.323], [2.12, 9.452, 3.903], [0.832, 1.886, 7.925], [4.778, 0.9, 6.179], [10.127, 10.425, 6.354], [1.703, 9.002, 6.61], [0.225, 5.509, 4.539], [5.088, 5.391, 4.95], [8.518, 10.165, 8.625], [9.257, 3.42, 9.933], [5.039, 5.987, 2.349], [0.802, 7.214, 0.014], [9.453, 0.417, 1.581], [2.156, 7.387, 8.609], [7.67, 9.262, 2.563], [7.503, 0.561, 5.273], [10.114, 7.69, 2.05], [1.154, 9.761, 8.841], [7.776, 1.007, 10.557], [10.739, 7.911, 5.774], [5.86, 0.611, 8.522], [4.141, 10.804, 2.005], [5.424, 3.461, 1.713], [6.351, 1.319, 2.679], [0.593, 5.535, 1.977], [6.867, 5.291, 0.037], [0.17, 2.45, 0.89], [1.481, 3.52, 3.319], [10.012, 3.803, 7.233], [10.359, 0.902, 9.852], [4.082, 2.621, 8.007], [2.883, 2.255, 1.353], [6.745, 2.952, 9.204], [2.704, 5.782, 3.693], [8.462, 1.638, 7.559], [9.283, 9.226, 0.042], [2.399, 2.019, 9.896], [3.236, 8.214, 1.56], [4.887, 6.523, 10.136], [0.347, 5.985, 7.102], [3.73, 8.944, 9.886], [4.344, 7.748, 4.157], [4.32, 3.848, 10.26]], "Si": [[10.436, 6.283, 5.688], [4.278, 6.133, 3.768], [4.51, 1.099, 7.734], [3.24, 3.233, 9.268], [1.416, 1.512, 1.321], [1.263, 5.114, 3.352], [8.821, 8.903, 9.565], [10.733, 6.57, 1.071], [6.454, 1.477, 9.796], [8.452, 4.656, 10.805]], "Ta": [[9.419, 1.766, 0.321], [7.474, 3.171, 2.953], [9.304, 9.466, 2.005], [3.697, 9.256, 2.992], [0.528, 7.868, 7.723], [8.418, 10.885, 6.881], [4.64, 1.638, 1.618], [7.01, 5.496, 5.383], [0.561, 9.868, 5.079], [5.863, 1.134, 4.613], [8.307, 3.454, 8.088], [4.918, 5.059, 0.654], [6.57, 6.467, 9.171], [3.115, 9.199, 8.194], [5.757, 8.655, 5.572], [0.89, 3.625, 7.344], [1.152, 0.601, 9.44], [2.087, 1.991, 4.257]]}}, "run_times": ["melt and quench on the learned potential PET-MAD-S 1.6 (with VASP's single points, to correct its pressure), 6 runs (96 to 99 atoms): 6,084 to 6,690 s each on 4 vCPUs (AMD EPYC).", "r²SCAN+rVV10 relaxation in VASP, 6 runs (96 to 99 atoms): 508 to 1,295 s each on 16 vCPUs (AMD EPYC, Intel Xeon).", "r²SCAN response to a field in VASP, 4 runs (96 to 99 atoms): 1,828 to 2,428 s each on 16 vCPUs (AMD EPYC, Intel Xeon).", "r²SCAN+rVV10 force constants in VASP, 4 runs (96 to 99 atoms): 330 to 727 s each on 16 vCPUs (AMD EPYC).", "r²SCAN+rVV10 elastic constants in VASP, 5 runs (96 to 99 atoms): 598 to 1,299 s each on 16 vCPUs (AMD EPYC, Intel Xeon).", "HSE06 levels in VASP, 4 runs (96 to 99 atoms): 120 to 323 s each on 16 vCPUs (AMD EPYC, Intel Xeon).", "r²SCAN optical spectrum in VASP, 4 runs (96 to 99 atoms): 344 to 905 s each on 16 vCPUs (AMD EPYC, Intel Xeon).", "r²SCAN+rVV10 elastic constants in VASP, with no result: 1,116 s on 16 vCPUs (Intel Xeon)."]}